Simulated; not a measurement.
{"formula": "Mg(NO3)3", "space_group": "Cc", "property": "relaxed structure and formation energy", "method": {"name": "r²SCAN", "program": "dft", "known_error": "On oxides and halides in our tests, it missed measured formation enthalpies by 0.07 eV per atom and volumes by 1% on average. Its competing phases and elements may have used any of our builds. Put on one zero, their energies agreed within 0.13 meV per atom in nine of ten, but about one magnetic run in fifty ended in another state."}, "notes": ["The hull is built from a list of measured and predicted phases of these elements, in the same method. Most of those were relaxed by a learned potential and then loosely by DFT, which in a few left the potential's cell as it was.", "The states at the Fermi level are averaged over about 0.1 eV.", "A label such as N1 counts that element's sites, in the structure's order.", "The formation energy is relative to hcp Mg, N₂ molecules and O₂ molecules.", "Our list of phases has no other structure of this formula, so none was compared.", "r²SCAN can give a metal moments that are too large, or that the real one lacks, and can choose the wrong order."], "caution": "Some of these results are doubtful; see the notes after them.", "structure": {"cell": {"a": 13.819, "b": 6.774, "c": 8.842, "beta": 122.26}, "sites": [["Mg", "4a", 0, 0.2199, 0], ["N", "4a", 0.0671, 0.1684, 0.7185], ["N", "4a", 0.2491, 0.3878, 0.2039], ["N", "4a", 0.432, 0.0399, 0.7252], ["O", "4a", 0.0256, 0.1051, 0.8052], ["O", "4a", 0.0565, 0.0692, 0.5924], ["O", "4a", 0.1179, 0.3276, 0.7572], ["O", "4a", 0.1736, 0.2707, 0.1828], ["O", "4a", 0.2382, 0.5094, 0.582], ["O", "4a", 0.3382, 0.4017, 0.3563], ["O", "4a", 0.3603, 0.0629, 0.1023], ["O", "4a", 0.4681, 0.0029, 0.3857], ["O", "4a", 0.4718, 0.1928, 0.6979]], "relaxed_in": "r²SCAN", "before_relaxation": {"source": "a calculated one from the Alexandria database", "space_group": "Cc", "cell": {"a": 14.224, "b": 7.045, "c": 8.968, "beta": 123.26}, "sites": [["Mg", "4a", 0, 0.2222, 0], ["N", "4a", 0.0669, 0.155, 0.7258], ["N", "4a", 0.248, 0.3913, 0.2114], ["N", "4a", 0.432, 0.0387, 0.7217], ["O", "4a", 0.0165, 0.1024, 0.8], ["O", "4a", 0.0598, 0.0535, 0.6044], ["O", "4a", 0.1222, 0.3049, 0.771], ["O", "4a", 0.1718, 0.2778, 0.1857], ["O", "4a", 0.2361, 0.4989, 0.5947], ["O", "4a", 0.3388, 0.3922, 0.3653], ["O", "4a", 0.3576, 0.0541, 0.0931], ["O", "4a", 0.4662, 0.0075, 0.3813], ["O", "4a", 0.4764, 0.184, 0.7012]]}}, "values": {"formation_energy_eV_per_atom": -0.601, "energy_above_hull_meV_per_atom": 94, "cohesive_energy_eV_per_atom": 3.8, "band_gap_eV": 0.0, "states_at_fermi_level_per_eV_per_atom": 0.45, "unenhanced_sommerfeld_coefficient_mJ_per_K2_per_mol_of_atoms": 1.07, "density_g_per_cm3": 2.0, "volume_Å3_per_atom": 13.46, "magnetic_order": "ferromagnetic", "kind_of_order_is_decided_in_this_method": false, "net_moment_μB_per_formula_unit": 1.0, "dimensions_of_bonding": 3, "is_polar": true, "nearest_neighbours_Å": {"N–O": 1.22, "Mg–O": 2.06}, "neighbours": {"Mg": "6 O at 2.06 to 2.11 Å [MgO₆ octahedron, angles 77 to 101°]", "N1, N2 and N3": "3 O at 1.22 to 1.26 Å", "O1, O2, O4, O6, O8 and O9": "1 N at 1.24 to 1.26 Å and 1 Mg at 2.06 to 2.11 Å", "O3, O5 and O7": "1 N at 1.22 to 1.23 Å"}, "lowest_mixture_of_other_formulas": [{"formula": "Mg(NO3)2", "space_group": "Pa-3", "share_of_atoms": 0.692, "formation_energy_eV_per_atom": -0.942, "structure_is_from": "the Materials Project"}, {"formula": "N2O4", "space_group": "Im-3", "share_of_atoms": 0.231, "formation_energy_eV_per_atom": -0.176, "structure_is_from": "the Materials Project"}, {"formula": "O2", "space_group": "C2/m", "share_of_atoms": 0.077, "formation_energy_eV_per_atom": -0.028, "structure_is_from": "the Materials Project"}], "energy_above_that_mixture_meV_per_atom": 94}, "notes_on_the_results": {"notes": ["DFT reaches this structure both by itself and after a learned potential has taken the relaxation's first steps. No distortion of lower symmetry was looked for, except any that an order of spins or orbitals brings, so the crystal may be unstable against one.", "Through its 6 O, Mg shares corners with 6 N. Through its 3 O, each N shares corners with 2 Mg.", "The magnetic order is undecided, since a rougher run with opposed spins, which are slight within the atomic spheres, ended near or below parallel spins and wasn't followed up.", "Any gap is under 0.05 eV. Its Fermi level lies about 0.1 eV below a gap of about 3.6 eV, with 2 holes between them for every 26 atoms. The crystal's carriers and moments are those of holes in its anions' p bands. A functional without exact exchange spreads such holes too far, and so can a hybrid on the same symmetric structure. A real crystal would probably trap them, on single anions or in bonds between two, and not be a magnetic metal."]}, "run_times": {"relaxation_and_ground_state": ["The learned potential PET-MAD, first guess at the structure, which DFT may not use (26 atoms): 16 s on 4 vCPUs (Intel Xeon).", "r²SCAN single point, 16 runs: from 8 s (26 atoms, 60 k-points, light settings) to 59 s (26 atoms, 288 k-points, spin-polarised) on 16 vCPUs (AMD EPYC), summing to 5.5 min.", "r²SCAN relaxation, 3 runs (26 atoms): from 28 s (120 k-points, 7 steps) to 1.7 min (135 k-points, spin-polarised, 11 steps) on 16 vCPUs (AMD EPYC), summing to 2.7 min.", "r²SCAN single point with band energies, 2 runs (26 atoms, 288 k-points, spin-polarised): 65 s (bands at 38 k-points) and 1.8 min (bands at 194 k-points) on 16 vCPUs (AMD EPYC).", "Together these used 3.0 vCPU-hours."]}}